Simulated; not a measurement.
{"formula": "LiOH·H2O", "space_group": "C2/m", "property": "spin–orbit splittings at the band edges", "method": {"name": "r²SCAN with spin–orbit coupling", "program": "dft", "known_error": "In our tests on 11 semiconductors with no atom heavier than tellurium, r²SCAN's split-off energies were typically 5% under the measured ones (in Carrier and Wei, arXiv:cond-mat/0403409), while its gaps are usually too narrow, and its spin splittings have had only one test against measurement (Sakano et al., arXiv:1205.3005)."}, "notes": ["The bands, and so the gap, were made self-consistent with spin–orbit coupling, with no atom moved.", "The crystal has an inversion, which with time reversal keeps every level twofold, so no band's spins are split.", "Coordinates of k are in the reciprocal axes of the conventional cell.", "The remaining notes are on the crystal's structure and ground state.", "The gap in r²SCAN+rVV10 is typically 20 to 30% too narrow, by our tests."], "caution": "The crystal's structure or ground state is in some doubt; see the notes after the results.", "structure": {"cell": {"a": 7.25, "b": 8.207, "c": 3.127, "beta": 109.19}, "sites": [["Li", "4g", 0, 0.1524, 0], ["O", "4h", 0, 0.2935, 0.5], ["O", "4i", 0.2158, 0, 0.0976], ["H", "4i", 0.2395, 0, 0.8108], ["H", "8j", 0.1127, 0.3687, 0.6457]], "relaxed_in": "r²SCAN+rVV10", "starting_structure": "a calculated one from the Materials Project"}, "values": {"r²SCAN_gap_without_the_coupling_eV": 5.56, "r²SCAN_gap_with_the_coupling_eV": 5.56, "valence_top_at": "zone-boundary point k = (1, 0, −0.5)", "conduction_bottom_at": "Γ", "valence_spin_splitting_meV": 0, "valence_spin_splitting_coefficient_α_eV_Å": 0, "conduction_spin_splitting_meV": 0, "conduction_spin_splitting_coefficient_α_eV_Å": 0}, "ground_state": {"method": "r²SCAN+rVV10", "program": "dft", "energy_above_hull_meV_per_atom": 0, "magnetic_order": "none"}, "notes_on_the_results": {"notes": ["Without the coupling, neither edge is a threefold level that lies clear of the other bands, so no split-off energy is given.", "The remaining notes are on the crystal's structure and ground state.", "Learned potentials relaxed some other structures of this formula and put them higher, and DFT didn't calculate them, so one may still be lower."]}, "run_times": {"this_property": ["r²SCAN single point, 2 runs (12 atoms): 7 s (112 k-points) and 11 s (432 k-points) on 4 vCPUs (AMD EPYC).", "r²SCAN single point with band energies (12 atoms, 112 k-points, bands at 209 k-points): 6 s on 16 vCPUs (AMD EPYC).", "r²SCAN single point with band energies (12 atoms, 112 k-points, bands at 20 k-points): 7 s on 4 vCPUs (AMD EPYC).", "r²SCAN+SOC single point with band energies (12 atoms, 112 k-points, with a search for the band edges over many further k-points): 7 s on 16 vCPUs (AMD EPYC).", "Together these used 5.1 vCPU-minutes."]}}